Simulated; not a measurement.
{"formula": "ZrF4", "space_group": "P4_2/m", "property": "infrared spectrum", "method": {"name": "r²SCAN, from the harmonic vibrations at Γ and the Born charges", "program": "dft", "known_error": "In our tests of r²SCAN on 200 measured infrared and Raman lines of 41 crystals, half of the frequencies were within 1.6% and nine in ten within 7%, soft ones worst, but no intensity was compared with a measurement."}, "notes": ["By symmetry, the optical modes are 16Ag + 16Bg + 14Eg, seen in Raman spectra alone; 12Au + 16Eu, seen in infrared spectra alone; and 13Bu, seen in neither.", "Only a few kinds of bond are examined in naming a mode's motion, so it may also stretch others.", "The lines are at their harmonic, transverse frequencies. Stability away from Γ wasn't calculated. Intensities are areas, averaged over directions and for a mole of the formula as it's written. A relative one has the largest as 100, and is null where symmetry forbids the line. Brackets give the direction of the field that is absorbed. Only the main shares of the kinetic energy are given.", "The remaining notes are on the crystal's structure and ground state.", "The gap of a halide in r²SCAN is typically 25 to 35% too narrow, by our tests."], "caution": "Some of these results are doubtful; see the notes after them.", "values": {"infrared_active_lines": 28, "strongest_line_cm-1": 468, "its_intensity_km_per_mol": 402, "total_intensity_km_per_mol": 2442, "highest_polar_longitudinal_frequency_cm-1": 644, "lines": [{"frequency_cm-1": 74, "symmetry": "Eg", "relative_intensity": null, "raman_active": true, "kinetic_energy": "Zr 63%, F 37%"}, {"frequency_cm-1": 85, "symmetry": "Eg", "relative_intensity": null, "raman_active": true, "kinetic_energy": "Zr 65%, F 35%"}, {"frequency_cm-1": 92, "symmetry": "Bu", "relative_intensity": null, "raman_active": false, "kinetic_energy": "Zr 70%, F 30%"}, {"frequency_cm-1": 94, "symmetry": "Bg", "relative_intensity": null, "raman_active": true, "kinetic_energy": "Zr 62%, F 38%"}, {"frequency_cm-1": 113, "symmetry": "Eu (⊥ c)", "relative_intensity": 1, "raman_active": false, "kinetic_energy": "F 96%"}, {"frequency_cm-1": 114, "symmetry": "Ag", "relative_intensity": null, "raman_active": true, "kinetic_energy": "F 96%"}, {"frequency_cm-1": 117, "symmetry": "Bg", "relative_intensity": null, "raman_active": true, "kinetic_energy": "F 100%"}, {"frequency_cm-1": 122, "symmetry": "Bg", "relative_intensity": null, "raman_active": true, "kinetic_energy": "F 92%"}, {"frequency_cm-1": 124, "symmetry": "Au (∥ c)", "relative_intensity": 1, "raman_active": false, "kinetic_energy": "Zr 73%, F 27%"}, {"frequency_cm-1": 130, "symmetry": "Ag", "relative_intensity": null, "raman_active": true, "kinetic_energy": "F 72%, Zr 28%"}, {"frequency_cm-1": 141, "symmetry": "Eu (⊥ c)", "relative_intensity": 12, "raman_active": false, "kinetic_energy": "F 89%"}, {"frequency_cm-1": 144, "symmetry": "Au (∥ c)", "relative_intensity": 0, "raman_active": false, "kinetic_energy": "F 74%, Zr 26%"}, {"frequency_cm-1": 157, "symmetry": "Bu", "relative_intensity": null, "raman_active": false, "kinetic_energy": "F 81%, Zr 19%"}, {"frequency_cm-1": 164, "symmetry": "Ag", "relative_intensity": null, "raman_active": true, "kinetic_energy": "F 72%, Zr 28%"}, {"frequency_cm-1": 166, "symmetry": "Eu (⊥ c)", "relative_intensity": 4, "raman_active": false, "kinetic_energy": "F 98%"}, {"frequency_cm-1": 178, "symmetry": "Eg", "relative_intensity": null, "raman_active": true, "kinetic_energy": "F 69%, Zr 31%"}, {"frequency_cm-1": 178, "symmetry": "Bg", "relative_intensity": null, "raman_active": true, "kinetic_energy": "F 97%"}, {"frequency_cm-1": 179, "symmetry": "Ag", "relative_intensity": null, "raman_active": true, "kinetic_energy": "F 92%"}, {"frequency_cm-1": 184, "symmetry": "Eu (⊥ c)", "relative_intensity": 24, "raman_active": false, "kinetic_energy": "F 83%, Zr 17%"}, {"frequency_cm-1": 185, "symmetry": "Bu", "relative_intensity": null, "raman_active": false, "kinetic_energy": "Zr 51%, F 49%"}, {"frequency_cm-1": 192, "symmetry": "Bg", "relative_intensity": null, "raman_active": true, "kinetic_energy": "F 79%, Zr 21%"}, {"frequency_cm-1": 197, "symmetry": "Eg", "relative_intensity": null, "raman_active": true, "kinetic_energy": "F 86%"}, {"frequency_cm-1": 208, "symmetry": "Ag", "relative_intensity": null, "raman_active": true, "kinetic_energy": "F 74%, Zr 26%"}, {"frequency_cm-1": 209, "symmetry": "Au (∥ c)", "relative_intensity": 22, "raman_active": false, "kinetic_energy": "F 89%"}, {"frequency_cm-1": 214, "symmetry": "Eu (⊥ c)", "relative_intensity": 17, "raman_active": false, "kinetic_energy": "F 88%"}, {"frequency_cm-1": 215, "symmetry": "Eg", "relative_intensity": null, "raman_active": true, "kinetic_energy": "F 81%, Zr 19%"}, {"frequency_cm-1": 221, "symmetry": "Bg", "relative_intensity": null, "raman_active": true, "kinetic_energy": "F 72%, Zr 28%"}, {"frequency_cm-1": 221, "symmetry": "Bu", "relative_intensity": null, "raman_active": false, "kinetic_energy": "F 58%, Zr 42%"}, {"frequency_cm-1": 231, "symmetry": "Eu (⊥ c)", "relative_intensity": 20, "raman_active": false, "kinetic_energy": "F 83%, Zr 17%"}, {"frequency_cm-1": 238, "symmetry": "Ag", "relative_intensity": null, "raman_active": true, "kinetic_energy": "F 100%"}, {"frequency_cm-1": 238, "symmetry": "Bu", "relative_intensity": null, "raman_active": false, "kinetic_energy": "F 91%"}, {"frequency_cm-1": 240, "symmetry": "Au (∥ c)", "relative_intensity": 2, "raman_active": false, "kinetic_energy": "F 91%"}, {"frequency_cm-1": 247, "symmetry": "Bg", "relative_intensity": null, "raman_active": true, "kinetic_energy": "F 93%"}, {"frequency_cm-1": 250, "symmetry": "Au (∥ c)", "relative_intensity": 70, "raman_active": false, "kinetic_energy": "F 72%, Zr 28%"}, {"frequency_cm-1": 254, "symmetry": "Ag", "relative_intensity": null, "raman_active": true, "kinetic_energy": "F 91%"}, {"frequency_cm-1": 257, "symmetry": "Bg", "relative_intensity": null, "raman_active": true, "kinetic_energy": "F 67%, Zr 33%"}, {"frequency_cm-1": 258, "symmetry": "Eg", "relative_intensity": null, "raman_active": true, "kinetic_energy": "F 85%, Zr 15%"}, {"frequency_cm-1": 262, "symmetry": "Eu (⊥ c)", "relative_intensity": 28, "raman_active": false, "kinetic_energy": "F 84%, Zr 16%"}, {"frequency_cm-1": 265, "symmetry": "Bu", "relative_intensity": null, "raman_active": false, "kinetic_energy": "F 57%, Zr 43%"}, {"frequency_cm-1": 265, "symmetry": "Eu (⊥ c)", "relative_intensity": 81, "raman_active": false, "kinetic_energy": "F 75%, Zr 25%"}, {"frequency_cm-1": 265, "symmetry": "Au (∥ c)", "relative_intensity": 2, "raman_active": false, "kinetic_energy": "F 97%"}, {"frequency_cm-1": 266, "symmetry": "Ag", "relative_intensity": null, "raman_active": true, "kinetic_energy": "F 78%, Zr 22%"}, {"frequency_cm-1": 277, "symmetry": "Bg", "relative_intensity": null, "raman_active": true, "kinetic_energy": "F 98%"}, {"frequency_cm-1": 281, "symmetry": "Eg", "relative_intensity": null, "raman_active": true, "kinetic_energy": "Zr 63%, F 37%"}, {"frequency_cm-1": 297, "symmetry": "Bg", "relative_intensity": null, "raman_active": true, "kinetic_energy": "F 99%"}, {"frequency_cm-1": 308, "symmetry": "Ag", "relative_intensity": null, "raman_active": true, "kinetic_energy": "Zr 58%, F 42%"}, {"frequency_cm-1": 320, "symmetry": "Au (∥ c)", "relative_intensity": 5, "raman_active": false, "kinetic_energy": "Zr 75%, F 25%"}, {"frequency_cm-1": 324, "symmetry": "Eu (⊥ c)", "relative_intensity": 0, "raman_active": false, "kinetic_energy": "F 67%, Zr 33%"}, {"frequency_cm-1": 333, "symmetry": "Eu (⊥ c)", "relative_intensity": 2, "raman_active": false, "kinetic_energy": "F 53%, Zr 47%"}, {"frequency_cm-1": 337, "symmetry": "Bu", "relative_intensity": null, "raman_active": false, "kinetic_energy": "F 89%", "motion": "stretches Zr–F"}, {"frequency_cm-1": 338, "symmetry": "Eg", "relative_intensity": null, "raman_active": true, "kinetic_energy": "F 98%", "motion": "stretches Zr–F"}, {"frequency_cm-1": 339, "symmetry": "Ag", "relative_intensity": null, "raman_active": true, "kinetic_energy": "F 64%, Zr 36%"}, {"frequency_cm-1": 350, "symmetry": "Bg", "relative_intensity": null, "raman_active": true, "kinetic_energy": "F 96%"}, {"frequency_cm-1": 353, "symmetry": "Ag", "relative_intensity": null, "raman_active": true, "kinetic_energy": "F 95%"}, {"frequency_cm-1": 359, "symmetry": "Bu", "relative_intensity": null, "raman_active": false, "kinetic_energy": "F 85%, Zr 15%"}, {"frequency_cm-1": 369, "symmetry": "Ag", "relative_intensity": null, "raman_active": true, "kinetic_energy": "F 98%"}, {"frequency_cm-1": 369, "symmetry": "Bu", "relative_intensity": null, "raman_active": false, "kinetic_energy": "F 98%", "motion": "stretches Zr–F"}, {"frequency_cm-1": 371, "symmetry": "Eu (⊥ c)", "relative_intensity": 29, "raman_active": false, "kinetic_energy": "F 78%, Zr 22%", "motion": "stretches Zr–F"}, {"frequency_cm-1": 381, "symmetry": "Au (∥ c)", "relative_intensity": 3, "raman_active": false, "kinetic_energy": "F 99%", "motion": "stretches Zr–F"}, {"frequency_cm-1": 382, "symmetry": "Bg", "relative_intensity": null, "raman_active": true, "kinetic_energy": "Zr 53%, F 47%"}, {"frequency_cm-1": 385, "symmetry": "Ag", "relative_intensity": null, "raman_active": true, "kinetic_energy": "F 95%", "motion": "stretches Zr–F"}, {"frequency_cm-1": 386, "symmetry": "Eg", "relative_intensity": null, "raman_active": true, "kinetic_energy": "F 95%", "motion": "stretches Zr–F"}, {"frequency_cm-1": 399, "symmetry": "Bu", "relative_intensity": null, "raman_active": false, "kinetic_energy": "F 90%", "motion": "stretches Zr–F"}, {"frequency_cm-1": 400, "symmetry": "Eu (⊥ c)", "relative_intensity": 24, "raman_active": false, "kinetic_energy": "F 85%, Zr 15%"}, {"frequency_cm-1": 402, "symmetry": "Eg", "relative_intensity": null, "raman_active": true, "kinetic_energy": "F 93%", "motion": "stretches Zr–F"}, {"frequency_cm-1": 406, "symmetry": "Au (∥ c)", "relative_intensity": 8, "raman_active": false, "kinetic_energy": "F 96%", "motion": "stretches Zr–F"}, {"frequency_cm-1": 407, "symmetry": "Ag", "relative_intensity": null, "raman_active": true, "kinetic_energy": "F 76%, Zr 24%", "motion": "stretches Zr–F"}, {"frequency_cm-1": 418, "symmetry": "Bg", "relative_intensity": null, "raman_active": true, "kinetic_energy": "F 62%, Zr 38%", "motion": "stretches Zr–F"}, {"frequency_cm-1": 420, "symmetry": "Eg", "relative_intensity": null, "raman_active": true, "kinetic_energy": "F 97%", "motion": "stretches Zr–F"}, {"frequency_cm-1": 424, "symmetry": "Bu", "relative_intensity": null, "raman_active": false, "kinetic_energy": "F 89%", "motion": "stretches Zr–F"}, {"frequency_cm-1": 427, "symmetry": "Eu (⊥ c)", "relative_intensity": 50, "raman_active": false, "kinetic_energy": "F 93%", "motion": "stretches Zr–F"}, {"frequency_cm-1": 435, "symmetry": "Eg", "relative_intensity": null, "raman_active": true, "kinetic_energy": "F 95%", "motion": "stretches Zr–F"}, {"frequency_cm-1": 436, "symmetry": "Au (∥ c)", "relative_intensity": 76, "raman_active": false, "kinetic_energy": "F 96%", "motion": "stretches Zr–F"}, {"frequency_cm-1": 439, "symmetry": "Bu", "relative_intensity": null, "raman_active": false, "kinetic_energy": "F 83%, Zr 17%", "motion": "stretches Zr–F"}, {"frequency_cm-1": 454, "symmetry": "Au (∥ c)", "relative_intensity": 6, "raman_active": false, "kinetic_energy": "F 91%", "motion": "stretches Zr–F"}, {"frequency_cm-1": 456, "symmetry": "Bg", "relative_intensity": null, "raman_active": true, "kinetic_energy": "F 83%, Zr 17%", "motion": "stretches Zr–F"}, {"frequency_cm-1": 459, "symmetry": "Ag", "relative_intensity": null, "raman_active": true, "kinetic_energy": "F 61%, Zr 39%", "motion": "stretches Zr–F"}, {"frequency_cm-1": 468, "symmetry": "Eu (⊥ c)", "relative_intensity": 100, "raman_active": false, "kinetic_energy": "F 90%", "motion": "stretches Zr–F"}, {"frequency_cm-1": 471, "symmetry": "Eg", "relative_intensity": null, "raman_active": true, "kinetic_energy": "F 93%", "motion": "stretches Zr–F"}, {"frequency_cm-1": 501, "symmetry": "Ag", "relative_intensity": null, "raman_active": true, "kinetic_energy": "F 95%", "motion": "stretches Zr–F"}, {"frequency_cm-1": 501, "symmetry": "Eu (⊥ c)", "relative_intensity": 10, "raman_active": false, "kinetic_energy": "F 93%", "motion": "stretches Zr–F"}, {"frequency_cm-1": 511, "symmetry": "Bg", "relative_intensity": null, "raman_active": true, "kinetic_energy": "F 85%, Zr 15%", "motion": "stretches Zr–F"}, {"frequency_cm-1": 555, "symmetry": "Bu", "relative_intensity": null, "raman_active": false, "kinetic_energy": "F 100%", "motion": "stretches Zr–F"}, {"frequency_cm-1": 591, "symmetry": "Eu (⊥ c)", "relative_intensity": 6, "raman_active": false, "kinetic_energy": "F 99%", "motion": "stretches Zr–F"}, {"frequency_cm-1": 616, "symmetry": "Eg", "relative_intensity": null, "raman_active": true, "kinetic_energy": "F 100%", "motion": "stretches Zr–F"}, {"frequency_cm-1": 616, "symmetry": "Bg", "relative_intensity": null, "raman_active": true, "kinetic_energy": "F 93%", "motion": "stretches Zr–F"}, {"frequency_cm-1": 631, "symmetry": "Au (∥ c)", "relative_intensity": 1, "raman_active": false, "kinetic_energy": "F 98%", "motion": "stretches Zr–F"}]}, "structure": {"cell": {"a": 7.917, "c": 7.73}, "sites": [["Zr", "8k", 0.1804, 0.3173, 0.2301], ["F", "4i", 0, 0.5, 0.2982], ["F", "4j", 0.1646, 0.4617, 0], ["F", "4j", 0.2082, 0.1715, 0], ["F", "4j", 0.3188, 0.8046, 0], ["F", "8k", 0.0597, 0.7886, 0.1928], ["F", "8k", 0.2968, 0.5638, 0.2871]], "relaxed_in": "r²SCAN", "starting_structure": "a measured one from the Crystallography Open Database"}, "ground_state": {"method": "r²SCAN", "program": "dft", "energy_above_hull_meV_per_atom": 0, "magnetic_order": "none"}, "notes_on_the_results": {"notes": ["The second strongest line, at 265 cm⁻¹, is 81% as strong as the strongest, so a small error could make them change places.", "The Born charges, as means over directions and each element's atoms, are 5.25 for Zr and −1.31 for F. A line's dipole needn't follow from the mean Born charges, since their principal values run from −2.99 to −0.62 for F."]}, "run_times": {"this_property": ["r²SCAN DFPT Γ-point phonons, permittivity and Born charges with their ground state (40 atoms, 3×3×3 k-mesh, further k-points of its own for the field's response): 1.8 min on 16 vCPUs (AMD EPYC)."]}}